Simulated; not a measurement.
{"formula": "RbBiGeS4", "space_group": "P2_1/c", "property": "relaxed structure and ground state", "method": {"name": "B3LYP", "program": "dft", "in_general": "The crystal is relaxed with density functional theory in a plane-wave PAW code, using B3LYP, a hybrid functional that was fitted to molecules, with a fifth of exact exchange, with spin. DFT starts from a learned potential's guess (PET-MAD or PET-OMat) where that lies near the starting structure, and from the starting structure too where the guess goes far. A few collinear magnetic orders are tried wherever a moment survives, and the relaxation keeps the starting symmetry unless such an order lowers it. All this is at 0 K, for perfectly ordered crystals, without zero-point energy, spin–orbit coupling, a Hubbard U or long-range dispersion forces. Here r²SCAN relaxes each crystal first and searches its magnetic orders. B3LYP then relaxes it again on a coarser k-mesh, and its energy is corrected to the usual mesh by the change that r²SCAN shows between the two. In HSE06, where we tested it, that leaves an error of about 2 meV per atom in an insulator, and up to 20 in a metal. Where both functionals give a crystal no moments and a gap of over 0.15 eV, and r²SCAN shows that the coarser mesh displaces its structure, that is corrected in the same way.", "caveats": ["Spin–orbit coupling, which is left out, may narrow this gap. In our tests on 266 insulators with bismuth, pooled over methods from PBE and r²SCAN to hybrids and G₀W₀, it took 0.45 eV off the gap in the median, and up to 1.7."]}, "values": {"volume_Å3_per_atom": 32.66, "density_g_per_cm3": 3.6, "formation_energy_eV_per_atom": -0.71, "band_gap_eV": 3.61, "least_direct_gap_eV": 3.61, "magnetic_order": "none"}, "structure": {"cell": {"a": 6.909, "b": 7.481, "c": 18.422, "beta": 106.13}, "sites": [["Rb", "4e", 0.2194, 0.2451, 0.4691], ["Bi", "4e", 0.2598, 0.1174, 0.2224], ["Ge", "4e", 0.2879, 0.7561, 0.8423], ["S", "4e", 0.0641, 0.6836, 0.4056], ["S", "4e", 0.1176, 0.707, 0.7192], ["S", "4e", 0.5297, 0.487, 0.1271], ["S", "4e", 0.5083, 0.0039, 0.1455]], "relaxed_in": "B3LYP", "starting_structure": "a measured one from the Crystallography Open Database", "before_relaxation": {"space_group": "P2_1/c", "cell": {"a": 6.586, "b": 6.856, "c": 17.981, "beta": 109.07}, "sites": [["Rb", "4e", 0.2097, 0.2431, 0.4646], ["Bi", "4e", 0.2653, 0.1829, 0.2193], ["Ge", "4e", 0.2988, 0.7263, 0.8437], ["S", "4e", 0.087, 0.7398, 0.4152], ["S", "4e", 0.0954, 0.6712, 0.719], ["S", "4e", 0.4796, 0.521, 0.1309], ["S", "4e", 0.4964, 0.0103, 0.1426]]}}, "measured": ["Measured at 153 K: a = 6.586 Å, b = 6.856 Å, c = 17.981 Å and β = 109.07° (Yao et al., Inorganic Chemistry, 2002; COD 4319064). The relaxed volume is 19.2% larger. In the measured cell, the relaxed fractional coordinates put the farthest atom 0.46 Å from its measured place. One Rb atom's 2 nearest Ge in the measured crystal lie at a mean of 3.96 Å, and in the relaxed one the same atoms lie at a mean of 4.32 Å. Either the calculation or the measurement may be at fault, since published coordinates are often much less sure than the cell."], "notes_on_the_results": {"notes": ["Relaxed RbBiGeS₄: space group P2_1/c, 28 atoms in the primitive cell, 32.66 Å³ per atom, 3.60 g/cm³", "Neighbours: Rb has 7 S at 3.40 to 3.80 Å [1 more S at 4.41 Å]. Bi has 5 S (4 at 2.61 to 2.92 and 1 at 3.35 Å) [1 more S at 3.83 Å]. Ge has 4 S at 2.20 to 2.28 Å [GeS₄ tetrahedron, angles 103 to 118°]. S1, S3 and S4 have 1 Ge at 2.20 to 2.25 Å, 1 Bi at 2.65 to 2.92 Å (Ge–S–Bi 86 to 100°) and 2 Rb at 3.40 to 3.80 Å. S2 has 1 Ge at 2.28 Å, 2 Bi at 2.61 and 3.35 Å and 1 Rb at 3.62 Å. The shortest Bi–Ge distance is 3.53 Å.", "Formation energy: −0.710 eV per atom, from bcc Rb (space group Im-3m), rhombohedral Bi (space group R-3m), Ge (space group Fd-3m) and orthorhombic S₈ (space group Fddd).", "Magnetism: no moments.", "r²SCAN had relaxed the crystal to 28.20 Å³ per atom.", "Band gap (B3LYP): 3.61 eV, direct, at the zone-boundary point k = (0.5, 0, 0). The valence bands are as high at a point near k = (0.45, 0.14, 0.06), to within 0.01 eV. Spin–orbit coupling, which is left out, may narrow this gap. In our tests on 266 insulators with bismuth, pooled over methods from PBE and r²SCAN to hybrids and G₀W₀, it took 0.45 eV off the gap in the median, and up to 1.7. On this structure r²SCAN's gap is 2.70 eV, and direct. Here k is in the reciprocal axes of the conventional cell."]}, "run_times": {"this_calculation": ["r²SCAN single point, 3 runs (28 atoms): from 20 s (12 k-points, spin-polarised) to 26 s (60 k-points) on 16 vCPUs, summing to 70 s.", "r²SCAN single point (28 atoms, 9 k-points): 11 s on 4 vCPUs (AMD EPYC).", "r²SCAN relaxation (28 atoms, 12 k-points, 9 steps): 21 s on 16 vCPUs (Intel Xeon).", "B3LYP relaxation (28 atoms, 9 k-points, 10 steps): 5.5 min on 16 vCPUs (Intel Xeon).", "B3LYP relaxation (28 atoms, 9 k-points, 2 steps): 61 s on 32 vCPUs (Intel Xeon).", "r²SCAN single point with band energies, 3 runs (28 atoms, 12 k-points): from 22 s (bands at 41 k-points) to 31 s (bands at 34 k-points) on 16 vCPUs, summing to 78 s.", "B3LYP single point with band energies (28 atoms, 8 k-points, bands at 2 k-points): 44 s on 32 vCPUs (AMD EPYC).", "Together these used 3.2 vCPU-hours."]}}